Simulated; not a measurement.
{"formula": "NbNi4Cu", "space_group": "F-43m", "property": "orbital make-up of the electronic states", "method": {"name": "r²SCAN, with Löwdin's projections of the states", "program": "our DFT code", "known_error": "In our tests on 61 crystals, our DFT code and VASP agreed within 0.05 eV on a centre and 1 point on a share nine times in ten, but another choice of orbitals often changes a share by 10 to 60% of itself, and typically moves a centre by 0.1 eV, or by 0.3 for an early metal's d and 0.7 for a metal's p."}, "notes": ["Our DFT code projects the states on free atoms' orbitals, made orthogonal by Löwdin's method, and our own script averages over energy, so counts and shares are approximate.", "A shell's centre is the mean energy of the middle 80% of its filled states, over all its element's atoms, and its marks are the means around their 10% and 90% points. Its count includes its share of the bonds, so a formally empty shell has one too.", "Energies are from the Fermi level, and states are counted down to −12 eV, or −17 for Nb 4d. A shell may have gaps between its marks, so its centre is a mean and needn't be a level. Weight in a distant band can pull a mark far out, and the centre too.", "Densities of states are of both spins, and are converged to about 5%, except beside narrow peaks and in dips. Those at the Fermi level are averaged over about 0.1 eV, so beside a steep edge they take in its tail.", "The rest of the states lies in shells that aren't named, such as most elements' outer s, or in no orbital, as between the atoms. Most metals' empty p shells aren't projected on, so their neighbours' counts and shares take in part of that weight."], "values": {"filled_shells": {"Nb 4d": {"electrons_per_atom": 4.4, "centre_eV": -3.22, "lower_mark_eV": -5.5, "upper_mark_eV": -1.0}, "Ni 3d": {"electrons_per_atom": 8.8, "centre_eV": -2.38, "lower_mark_eV": -4.3, "upper_mark_eV": -0.8}, "Cu 3d": {"electrons_per_atom": 9.7, "centre_eV": -3.15, "lower_mark_eV": -4.4, "upper_mark_eV": -1.8}}, "states_at_the_fermi_level_per_eV_per_atom": 0.5, "mean_states_per_eV_per_atom_in_ranges_from_the_fermi_level": {"−1.5 to 0 eV": 1.48, "−0.3 to 0 eV": 0.59, "0 to 0.3 eV": 0.77, "0 to 1.5 eV": 0.85}, "shares_at_the_fermi_level_percent": {"Ni 3d": 70, "Nb 4d": 14, "Cu 3d": 2, "the rest": 14}, "states_at_the_fermi_level_per_eV_per_atom_of_its_element": {"Nb 4d": 0.41, "Ni 3d": 0.53, "Cu 3d": 0.055}}, "structure": {"cell": {"a": 6.566}, "sites": [["Nb", "4a", 0, 0, 0], ["Ni", "16e", 0.6245, 0.6245, 0.6245], ["Cu", "4c", 0.25, 0.25, 0.25]], "relaxed_in": "r²SCAN", "starting_structure": "a calculated one from the Alexandria database"}, "ground_state": {"method": "r²SCAN", "program": "our DFT code", "energy_above_hull_meV_per_atom": 21, "magnetic_order": "none"}, "notes_on_the_results": {"notes": ["Within 1.5 eV of the Fermi level the density of states, per eV and atom and averaged over about 0.1 eV, is highest (3.18) at −1.25 eV. It stays above half of that from −1.48 to −0.88 eV. Within 1.5 eV of the Fermi level it is lowest (0.42) at +0.90 eV."]}, "run_times": {"this_property": ["Our DFT code, r²SCAN single point with density of states (6 atoms, 9×9×9 k-mesh, 17×17×17 k-mesh for the density of states): 24 s on 4 vCPUs (AMD EPYC)."]}}